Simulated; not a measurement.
{"formula": "PtTe", "space_group": "R-3m", "property": "sound speeds, the Debye temperature, and rough estimates of the thermal conductivity", "method": {"name": "Christoffel's equation for sound, starting from the crystal as relaxed in AM05", "program": "VASP 6.6.1", "run_in": "AM05", "by_quantity": ["Debye temperature, longitudinal speed of sound, transverse speed of sound: AM05, from the elastic constants"], "in_general": "The elastic constants, from strained cells in the ground state's own method, give the speeds and the Debye temperature. Cahill's model gives the conductivity of a glass, and Slack's formula a rough one for the crystal, with no scattering calculated and the anharmonicity guessed from Poisson's ratio. In our test on 51 measured crystals, with r²SCAN's elastic constants, Slack's was typically off by a factor of 2.6, either way. The ground state's own program gives the stresses. Our own scripts fit the elastic constants to them, and apply the published formulas.", "caveats": ["AM05 has no long-range dispersion forces, so any speed that rests on contacts between neutral layers, chains or molecules is unsure."]}, "notes": ["AM05 has no long-range dispersion forces, so any speed that rests on contacts between neutral layers, chains or molecules is unsure."], "caution": "Some of these results are doubtful; see the notes after them.", "structure": {"cell": {"a": 3.965, "c": 19.981}, "sites": [["Pt", "6c", 0, 0, 0.1306], ["Te", "6c", 0, 0, 0.403]], "relaxed_in": "AM05", "starting_structure": "a measured one from the Crystallography Open Database"}, "values": {"longitudinal_sound_speed_of_a_polycrystal_in_km/s": 2.83, "shear_sound_speed_of_a_polycrystal_in_km/s": 1.48, "Debye_mean_of_the_sound_speeds_in_km/s": 1.62, "highest_sound_speed_in_any_direction_in_km/s": 3.4, "lowest_sound_speed_in_any_direction_in_km/s": 1.18, "acoustic_impedance_of_a_polycrystal_in_MRayl": 33.4, "Debye_temperature_from_the_elastic_constants_in_K": 170, "least_lattice_thermal_conductivity_at_300_K_by_Cahill's_model_in_W/(m_K)": 0.39, "lattice_thermal_conductivity_at_300_K_by_Slack's_formula_in_W/(m_K)": null}, "notes_on_the_results": {"notes": ["Sound, from the elastic constants by VASP's AM05: in a polycrystal 2.83 km/s lengthwise and 1.48 in shear, from a bulk modulus of 60.0 GPa, a shear modulus of 25.9 GPa and a density of 11.82 g/cm³. Its acoustic impedance is 33.4 MRayl.", "The three waves' speeds in km/s are 3.34, 1.85 and 1.18 along a; 2.23, 1.44 and 1.44 along c. Over all directions they range from 1.18 to 3.40.", "Debye temperature: 170 K, from a mean speed of 1.62 km/s, which is over the single crystal's directions and weights the slowest waves most.", "Cahill's model gives 0.39 W/(m K) at 300 K for the conductivity that its lattice would have as a glass, which is roughly the least that it could have.", "In AM05 it is a metal, whose electrons carry and scatter heat, so Slack's estimate is left out.", "A strain moves atoms by up to 0.06 Å, so a constant may depend on the strain's size."]}, "run_times": {"this_calculation": ["The learned potential PET-OMat, finite-difference Hessian to precondition DFT's relaxation, 5 runs (4 atoms): 9 to 12 s each on 4 vCPUs (AMD EPYC), summing to 54 s.", "VASP, AM05 relaxation in a fixed cell for the elastic constants, 5 runs (4 atoms, 19×19×19 k-mesh): from 7.7 min (2 steps) to 50 min (3 steps) on 16 vCPUs, summing to 2.5 h.", "VASP, AM05 single point for the elastic constants (4 atoms, 19×19×19 k-mesh): 4.5 min on 16 vCPUs (AMD EPYC).", "Together these used 41 vCPU-hours."]}}